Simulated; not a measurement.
{"title": "First ligand exchange, on TiN(111), with a full layer of NH in the places of the next N: TiCp(NMe₂)₃ binds at N–H and loses NMe₂ as HNMe₂", "sort": "first ligand exchange", "process": "Steps of this sort occur in a precursor's half-cycle of atomic layer deposition. These molecules and this surface are one of many combinations that were calculated for comparison, and need not be a working process.", "equation": "N–H* + TiCp(NMe₂)₃ → N–Ti(C₅H₅)(NMe₂)₂* + HNMe₂", "notation": "A star marks what is bound to the surface. Cp is cyclopentadienyl and NMe₂ is dimethylamido.", "surface": "TiN(111), with a full layer of NH in the places of the next N", "molecules": ["TiCp(NMe₂)₃, (cyclopentadienyl)tris(dimethylamido)titanium", "HNMe₂, dimethylamine"], "series": [{"series": "on several surfaces: TiCp(NMe₂)₃ binds at X–H and loses NMe₂ as HNMe₂", "what_changes": "the surface", "here": "TiN(111), with a full layer of NH in the places of the next N"}, {"series": "on TiN(111), with a full layer of NH in the places of the next N: M(C₅H₅)(NMe₂)₃ binds at N–H and loses NMe₂ as HNMe₂", "what_changes": "the central atom M", "here": "Ti"}, {"series": "on TiN(111), with a full layer of NH in the places of the next N: a precursor of Ti binds at N–H and loses NMe₂ as HNMe₂", "what_changes": "the rest of the precursor", "here": "TiCp(NMe₂)₃"}], "method": {"slab": "The slab was cut from the bulk crystal, with 7 atomic layers, of which 4 are Ti. The lowest 3 are held at the bulk's places. A held layer of O covers its back. The cell has r²SCAN+rVV10's own lattice constants. The full, ordered layer is an idealised ending. For this record DFT relaxed all but the 48 held atoms of the slab's 120 (Ti₄₈N₄₈H₁₂O₁₂), in a periodic cell of 10.35 by 10.35 Å at 120° (0.93 nm²) that is 30 Å high.", "dft": "Plane-wave PAW DFT in our DFT code, with a cutoff of 540 eV (around which the plane waves fade out), a 3×3 mesh of k-points shifted from Γ by 0.5 and 0.5 of a step, Gaussian smearing of 0.2 eV and a dipole correction. Each gas is one molecule in a box, at the same cutoff. Structures were converged on r²SCAN+rVV10's own forces, to 0.03 eV/Å unless a doubt says otherwise, by our optimiser, in which a learned potential only chooses the next point. Each energy is then a single point with a search for lower electronic states, magnetic ones included. The values in rev-vdW-DF2 and RPBE are such single points on r²SCAN+rVV10's structures, and not those methods' own minima or saddles. RPBE has no dispersion term, so can put a state that dispersion binds, as it does a large adsorbed molecule, far too high.", "search": "Paths were searched with the potential PET-MAD (PET-MAD-S 1.6, learned from r²SCAN without spin), with D3(BJ) added. From 8 choices of reacting atoms it relaxed 196 poses with the bonds half made, tried to climb from 32 of them to saddles, and drove the bonds from 52 other starts, and found 6 paths, repeats included. The choices were of these sorts: at an NH bonded to three Ti, with that group's own hydrogen; at an NH bonded to three Ti, with the proton of a neighbour, an NH bonded to three Ti; at an NH bonded to three Ti, with that group's own hydrogen, from a start that also touches an NH bonded to three Ti. A second learned potential made 168 further searches for saddles and relaxed 200 poses of the adsorbed gas. The path that is given began as the second potential's proposal. 6 of the lowest paths were then tried in DFT. The record gives one that runs downhill from the gas if there is one, and otherwise the lowest, preferring those without side reactions. Each saddle has a negative curvature in DFT, and was followed down on both sides. A lower path, or another reaction altogether, may exist. Any barrier between the gas and the path's start wasn't searched for in DFT.", "zero_point_terms": "They are harmonic, from the vibrations of 19 atoms at and around the reacting bonds, with all the others held. Each is for r²SCAN+rVV10's own states, and needn't suit a method whose value is between others. None is given for a value whose free molecule isn't wholly among those atoms.", "warnings": "The optimiser's points go through the program's interface for dynamics, which can warn of a trajectory's energy whenever the search jumps to an unrelated structure. A real change of electronic state at a given structure shows against its single point, and is then listed as a doubt."}, "known_errors": ["This sort of step missed our check against measurements. Against 4 measured apparent activation energies, of silanes with silica's OH and of water with Al–CH₃, with zero-point terms added, r²SCAN+rVV10 was off by 0.27 eV on average (31% of their mean size), and too low in 2. On the same structures the error was 0.26 eV (30%) in HSE06-D3(BJ), 0.28 eV (33%) in rev-vdW-DF2, 0.48 eV (56%) in RPBE. Of 5 differences over 0.3 eV between those cases, r²SCAN+rVV10 had the right sign in 3, and was off by 0.45 eV (55%) on average. One reference was measured in supercritical CO₂, and one is our slope through two measured rates. No barrier of a metal precursor, or on a nitride, was checked. As a rough test of energies, one molecule's ligand exchanges in r²SCAN+rVV10 released this share of a whole cycle's measured heat, which includes the film's condensation: 72% for Al₂O₃.", "In 97 random steps of this kind, searched with one potential, a second search with twice the tries found a path more than 0.1 eV lower, or one with no barrier, in 16, where barriers averaged 0.9 eV. Three slower ones hadn't ended, and neither search can find a mechanism that wasn't among its routes.", "On our structures, mostly of non-metals, VASP's single points repeated 133 of r²SCAN+rVV10's barriers to 0.008 eV on average (1% of their mean size), and 159 reaction energies to 0.012 eV (1%). A finer k-mesh moved such values by under 0.01 eV on average (under 1%), and by 0.17 eV at most.", "Energies are electronic ones, extrapolated to no smearing, with no zero-point, thermal or entropy terms and no spin–orbit coupling. They hold for this slab and coverage, and the slab's size wasn't varied for this case."], "doubts": ["Some of these results are doubtful; see the notes after them."], "reacting_bonds": {"site_and_mechanism": "at an NH bonded to three Ti, with the proton of a neighbour, an NH bonded to three Ti", "bonds_to_form": ["H104–N142", "Ti121–N97"], "bonds_to_break": ["N103–H104"], "pairs_that_the_search_drew_together": ["H98–N103"], "bonds_free_to_break_or_stay": ["Ti121–N142", "N97–H98"]}, "outcome": "Two saddles were found on the path. The path's largest rise is from the adsorbed complex to the products apart.", "values": [{"quantity": "barrier", "definition": "The energy of saddle 2 less that of the adsorbed complex. It's the path's largest rise from a minimum to a later saddle. The path itself starts 0.14 eV above the latter, and no barrier between those two was calculated.", "eV": {"r²SCAN+rVV10": 1.52, "rev-vdW-DF2": 1.65, "RPBE": 2.19}, "agreement": "The slab's 2 methods with dispersion span 0.13 eV, or 9% of r²SCAN+rVV10's value.", "zero_point_term_to_add_eV": {"r²SCAN+rVV10": -0.03}}, {"quantity": "saddle's energy from the gas", "definition": "The energy of saddle 2 less that of the reactants apart. It's negative where the saddle lies below the gas's level.", "eV": {"r²SCAN+rVV10": 0.59, "rev-vdW-DF2": 0.89, "RPBE": 2.89}, "agreement": "The slab's 2 methods with dispersion agree on the sign, and span 0.30 eV, or 51% of r²SCAN+rVV10's value. RPBE, without dispersion, has the same sign as r²SCAN+rVV10."}, {"quantity": "reverse barrier", "definition": "The energy of saddle 1 less that of intermediate 1. It's the largest such rise on the way back from the path's end. In rev-vdW-DF2, another of the path's saddles or minima gives a larger value, which is the one given.", "eV": {"r²SCAN+rVV10": 0.36, "rev-vdW-DF2": 0.34, "RPBE": 0.62}, "agreement": "The slab's 2 methods with dispersion span 0.02 eV, or 6% of r²SCAN+rVV10's value.", "zero_point_term_to_add_eV": {"r²SCAN+rVV10": -0.17}}, {"quantity": "largest rise", "definition": "Each method's own largest rise from one state to a later one, between the reactants and the products, among the states that it calculated. In r²SCAN+rVV10 it's from the adsorbed complex to the products apart.", "eV": {"r²SCAN+rVV10": 1.75, "rev-vdW-DF2": 1.69, "RPBE": 2.96}, "agreement": "The slab's 2 methods with dispersion span 0.06 eV, or 3% of r²SCAN+rVV10's value.", "zero_point_term_to_add_eV": {"r²SCAN+rVV10": -0.04}}, {"quantity": "adsorption energy", "definition": "The energy of the adsorbed complex less that of the reactants apart. It's negative where the gas binds, before it reacts. Only places near the reacting sites were searched.", "eV": {"r²SCAN+rVV10": -0.93, "rev-vdW-DF2": -0.76, "RPBE": 0.71}, "agreement": "The slab's 2 methods with dispersion agree on the sign, and span 0.17 eV, or 18% of r²SCAN+rVV10's value. RPBE, without dispersion, has the opposite sign to r²SCAN+rVV10."}, {"quantity": "reaction energy", "definition": "The energy of the products apart less that of the reactants apart. It's negative where the step releases energy. The surface after was relaxed from this path's end, and may not be in its lowest form.", "eV": {"r²SCAN+rVV10": 0.82, "rev-vdW-DF2": 0.93, "RPBE": 2.28}, "agreement": "The slab's 2 methods with dispersion agree on the sign, and span 0.11 eV, or 13% of r²SCAN+rVV10's value. RPBE, without dispersion, has the same sign as r²SCAN+rVV10."}, {"quantity": "reaction energy to the lowest product found", "definition": "The same equation's energy, to the lowest product of a separate search over sites and conformers, which a learned potential proposed and DFT relaxed. No path to that product was calculated. This case's series take this value. Its route or site, before it relaxed: at an NH bonded to three Ti, with that group's own hydrogen. In it N97 is bonded to Ti121, Ti83, Ti79 and Ti82; Ti121 is bonded to N151, N97, N133, C123, C124, C125, C122 and C126.", "eV": {"r²SCAN+rVV10": 0.11, "rev-vdW-DF2": 0.3, "RPBE": 1.82}, "agreement": "The slab's 2 methods with dispersion agree on the sign, and span 0.19 eV, or 173% of r²SCAN+rVV10's value. RPBE, without dispersion, has the same sign as r²SCAN+rVV10."}, {"quantity": "reaction energy before anything leaves", "definition": "The energy of the path's end less that of the reactants apart.", "eV": {"r²SCAN+rVV10": 0.32, "rev-vdW-DF2": 0.55, "RPBE": 2.96}, "agreement": "The slab's 2 methods with dispersion agree on the sign, and span 0.23 eV, or 72% of r²SCAN+rVV10's value. RPBE, without dispersion, has the same sign as r²SCAN+rVV10."}, {"quantity": "desorption energy of what leaves", "definition": "The energy of the products apart less that of the path's end. It includes the surface's relaxation afterwards, and no barrier to it was searched for.", "eV": {"r²SCAN+rVV10": 0.5, "rev-vdW-DF2": 0.38, "RPBE": -0.68}, "agreement": "The slab's 2 methods with dispersion agree on the sign, and span 0.12 eV, or 24% of r²SCAN+rVV10's value. RPBE, without dispersion, has the opposite sign to r²SCAN+rVV10.", "zero_point_term_to_add_eV": {"r²SCAN+rVV10": -0.06}}], "rate_constants": {"about": "log₁₀ of rates in s⁻¹ over one saddle at one site, by harmonic transition-state theory. Each takes its method's energies, and r²SCAN+rVV10's quantum vibrations of the atoms that the zero-point terms cover, with those under 50 cm⁻¹ raised to that. The spread is that of the methods with dispersion. It isn't the whole error, since tunnelling, other paths, anharmonic motion and the other atoms' entropy are left out. None is given where a barrier is too low for the theory, or from a molecule that the method binds by under 3kT. They haven't been checked against measurements, and aren't rates of growth or etching.", "tables": [{"of": "From the adsorbed complex over saddle 2. The molecule can desorb instead, so this doesn't rank gases by how readily they react. The products lie above this saddle, so the whole step can be far slower.", "rates": [{"celsius": 100, "log10_per_second": {"r²SCAN+rVV10": -6.3, "rev-vdW-DF2": -8.1, "RPBE": null}, "spread_in_decades": 1.8}, {"celsius": 200, "log10_per_second": {"r²SCAN+rVV10": -2.0, "rev-vdW-DF2": -3.4, "RPBE": null}, "spread_in_decades": 1.4}, {"celsius": 300, "log10_per_second": {"r²SCAN+rVV10": 0.9, "rev-vdW-DF2": -0.3, "RPBE": null}, "spread_in_decades": 1.2}, {"celsius": 400, "log10_per_second": {"r²SCAN+rVV10": 2.9, "rev-vdW-DF2": 1.9, "RPBE": null}, "spread_in_decades": 1.0}]}, {"of": "Backwards from intermediate 1 over saddle 1. The molecule can desorb instead, so this doesn't rank gases by how readily they react. In rev-vdW-DF2 another saddle or minimum gives a larger rise, so there the step is probably slower.", "rates": [{"celsius": 100, "log10_per_second": {"r²SCAN+rVV10": 9.9, "rev-vdW-DF2": 10.7, "RPBE": 6.4}, "spread_in_decades": 0.8}, {"celsius": 200, "log10_per_second": {"r²SCAN+rVV10": 10.5, "rev-vdW-DF2": 11.1, "RPBE": 7.8}, "spread_in_decades": 0.6}, {"celsius": 300, "log10_per_second": {"r²SCAN+rVV10": 10.9, "rev-vdW-DF2": 11.4, "RPBE": 8.6}, "spread_in_decades": 0.5}, {"celsius": 400, "log10_per_second": {"r²SCAN+rVV10": 11.2, "rev-vdW-DF2": 11.6, "RPBE": 9.3}, "spread_in_decades": 0.4}]}]}, "notes": ["Where two minima follow each other on the path, the saddle between them wasn't located. They can differ in conformation or in bonding."], "states": {"about": "All of these are r²SCAN+rVV10's, unless a key names another method. An atom's number is its place in the cell, and a bonded neighbour is any atom within about 1.3 times the sum of the covalent radii, which at a saddle can be a mere contact. Energies count from the surface before the step, with any arriving gas far away. An imaginary wavenumber is from DFT's curvature along a direction that the optimiser's model gave, so its size is a lower limit. Stiff vibrations are the harmonic ones above 1300 cm⁻¹, of the atoms around the reacting bonds alone. Atoms' moments are Hirshfeld's. Where a molecule has no bound empty level, its LUMO is a state of its box. The dipole is the whole cell's, and is positive where its positive end is on top.", "in_order": [{"state": "the surface before the step", "is": "a minimum", "lengths_Å": {"N103–H104": 1.01, "H98–N103": 3.16, "N97–H98": 1.01}, "stiff_vibrations_per_cm": [3509, 3510], "bonded_neighbours_Å": {"N97": "H98 1.01, Ti82 2.03, Ti79 2.03, Ti83 2.03", "H98": "N97 1.01", "N103": "H104 1.01, Ti82 2.03, Ti84 2.03, Ti73 2.03", "H104": "N103 1.01"}, "bader_charges_e": {"N97": -1.45, "H98": 0.35, "N103": -1.45, "H104": 0.35}, "work_function_eV": 2.49, "dipole_e_Å": 1.76}, {"state": "the arriving gas", "is": "a molecule of TiC₁₁H₂₃N₃", "lengths_Å": {"Ti121–N142": 1.93}, "bonded_neighbours_Å": {"Ti121": "N151 1.92, N142 1.93, N133 1.93, C123 2.41, C122 2.42, C124 2.43, C126 2.44, C125 2.44", "N142": "C143 1.44, C141 1.45, Ti121 1.93"}, "bader_charges_e": {"Ti121": 2.0, "N142": -1.19}, "homo_lumo_gap_eV": {"r²SCAN+rVV10": 3.01}}, {"state": "the adsorbed complex", "is": "a minimum off the path, the lowest that was found with the gas whole, which may lie at another site", "energy_eV": -0.93, "lengths_Å": {"Ti121–N142": 1.95, "H145–H90": 1.95, "H140–H102": 1.95}, "bonded_neighbours_Å": {"H90": "N89 1.01", "H102": "N101 1.01", "Ti121": "N151 1.94, N133 1.94, N142 1.95, C124 2.37, C123 2.39, C125 2.39, C122 2.43, C126 2.44", "H140": "C134 1.10", "N142": "C141 1.45, C143 1.46, Ti121 1.95", "H145": "C141 1.10"}, "bader_charges_e": {"H90": 0.35, "H102": 0.35, "Ti121": 1.99, "H140": 0.01, "N142": -1.19, "H145": 0.01, "sum over the atoms from the gas": 0.0}, "work_function_eV": 2.51, "dipole_e_Å": 1.74}, {"state": "the path's start", "is": "a minimum", "energy_eV": -0.79, "lengths_Å": {"H104–N142": 3.17, "Ti121–N97": 4.73, "N103–H104": 1.01, "H98–N103": 3.0, "Ti121–N142": 1.94, "N97–H98": 1.02}}, {"state": "saddle 1", "is": "a saddle", "energy_eV": -0.02, "lengths_Å": {"H104–N142": 1.29, "Ti121–N97": 4.33, "N103–H104": 1.34, "H98–N103": 3.08, "Ti121–N142": 2.15, "N97–H98": 1.01}, "angles_deg": {"N103–H104–N142": 165, "Ti121–N142–H104": 134, "N142–Ti121–N97": 60, "H98–N97–Ti121": 13}, "imaginary_wavenumber_per_cm": 1310, "bonded_neighbours_Å": {"N97": "H98 1.01, Ti82 2.02, Ti79 2.03, Ti83 2.03", "H98": "N97 1.01", "N103": "H104 1.34, Ti84 1.98, Ti82 1.98, Ti73 1.98", "H104": "N142 1.29, N103 1.34", "Ti121": "N151 1.92, N133 1.94, N142 2.15, C125 2.38, C124 2.39, C126 2.41, C123 2.42, C122 2.42", "N142": "H104 1.29, C141 1.47, C143 1.47, Ti121 2.15"}, "bader_charges_e": {"N97": -1.45, "H98": 0.36, "N103": -1.49, "H104": 0.48, "Ti121": 1.93, "N142": -1.14}, "moments_muB": {"cell": 0.41, "N97": 0.0, "H98": 0.0, "N103": 0.0, "H104": 0.0, "Ti121": 0.36, "N142": 0.0}, "work_function_eV": 2.44, "dipole_e_Å": 1.78}, {"state": "intermediate 1", "is": "a minimum", "energy_eV": -0.39, "lengths_Å": {"H104–N142": 1.03, "Ti121–N97": 4.53, "N103–H104": 2.11, "H98–N103": 3.24, "Ti121–N142": 2.22, "N97–H98": 1.01}, "bonded_neighbours_Å": {"N97": "H98 1.01, Ti82 2.02, Ti79 2.04, Ti83 2.04", "H98": "N97 1.01", "N103": "Ti82 1.92, Ti84 1.92, Ti73 1.93", "H104": "N142 1.03", "Ti121": "N151 1.94, N133 1.95, N142 2.22, C125 2.37, C124 2.37, C126 2.41, C123 2.44, C122 2.44", "N142": "H104 1.03, C141 1.48, C143 1.48, Ti121 2.22"}, "bader_charges_e": {"N97": -1.46, "H98": 0.35, "N103": -1.45, "H104": 0.43, "Ti121": 1.86, "N142": -1.12}, "moments_muB": {"cell": -0.7, "N97": 0.0, "H98": 0.0, "N103": 0.0, "H104": 0.0, "Ti121": -0.61, "N142": -0.01}, "work_function_eV": 2.59, "dipole_e_Å": 1.7}, {"state": "intermediate 2", "is": "a minimum", "energy_eV": 0.24, "lengths_Å": {"H104–N142": 1.02, "Ti121–N97": 3.88, "N103–H104": 4.86, "H98–N103": 3.2, "Ti121–N142": 4.7, "N97–H98": 1.02}, "other_bonds_since_the_reactants": "Ti121–C134 formed"}, {"state": "saddle 2", "is": "a saddle", "energy_eV": 0.59, "lengths_Å": {"H104–N142": 1.02, "Ti121–N97": 2.9, "N103–H104": 5.68, "H98–N103": 3.48, "Ti121–N142": 5.2, "N97–H98": 1.04}, "angles_deg": {"N103–H104–N142": 108, "Ti121–N142–H104": 68, "N142–Ti121–N97": 99, "H98–N97–Ti121": 43}, "imaginary_wavenumber_per_cm": 107, "bonded_neighbours_Å": {"N97": "H98 1.04, Ti83 2.03, Ti82 2.08, Ti79 2.12", "H98": "N97 1.04", "N103": "Ti84 1.90, Ti73 1.91, Ti82 1.92", "H104": "N142 1.02", "Ti121": "N133 1.92, N151 1.94, C125 2.34, C126 2.36, C122 2.38, C124 2.40, C123 2.42", "N142": "H104 1.02, C143 1.45, C141 1.45"}, "bader_charges_e": {"N97": -1.49, "H98": 0.3, "N103": -1.41, "H104": 0.35, "Ti121": 1.77, "N142": -1.04}, "moments_muB": {"cell": 0.82, "N97": 0.02, "H98": 0.02, "N103": 0.0, "H104": 0.0, "Ti121": 0.69, "N142": 0.0}, "work_function_eV": 2.98, "dipole_e_Å": 1.5}, {"state": "the path's end", "is": "a minimum", "energy_eV": 0.32, "lengths_Å": {"H104–N142": 1.02, "Ti121–N97": 2.06, "N103–H104": 5.7, "H98–N103": 2.86, "Ti121–N142": 5.36, "N97–H98": 1.04}, "bonded_neighbours_Å": {"N97": "H98 1.04, Ti121 2.06, Ti79 2.22, Ti83 2.26, Ti82 2.49", "H98": "N97 1.04", "N103": "Ti73 1.90, Ti84 1.91, Ti82 1.92", "H104": "N142 1.02", "Ti121": "N133 1.94, N151 1.96, N97 2.06, C122 2.38, C126 2.42, C123 2.45, C125 2.49, C124 2.52", "N142": "H104 1.02, C143 1.45, C141 1.45"}, "bader_charges_e": {"N97": -1.51, "H98": 0.32, "N103": -1.42, "H104": 0.35, "Ti121": 1.99, "N142": -1.04}, "work_function_eV": 2.69, "dipole_e_Å": 1.65, "other_bonds_since_the_reactants": "Ti82–N97 parted"}, {"state": "the surface after the step", "is": "a minimum", "lengths_Å": {"Ti121–N97": 2.06, "H98–N103": 2.86, "N97–H98": 1.04}, "stiff_vibrations_per_cm": [3166], "bonded_neighbours_Å": {"N97": "H98 1.04, Ti121 2.06, Ti83 2.22, Ti79 2.24, Ti82 2.48", "H98": "N97 1.04", "N103": "Ti84 1.90, Ti73 1.91, Ti82 1.92", "Ti121": "N133 1.94, N151 1.97, N97 2.06, C122 2.39, C126 2.42, C123 2.44, C125 2.48, C124 2.50"}, "bader_charges_e": {"N97": -1.52, "H98": 0.33, "N103": -1.42, "Ti121": 1.99}, "work_function_eV": 2.54, "dipole_e_Å": 1.73, "other_bonds_since_the_reactants": "Ti82–N97 parted"}, {"state": "the leaving gas", "is": "a molecule of C₂H₇N", "lengths_Å": {"H104–N142": 1.01}, "bonded_neighbours_Å": {"H104": "N142 1.01", "N142": "H104 1.01, C143 1.45, C141 1.45"}, "bader_charges_e": {"H104": 0.34, "N142": -1.03}, "homo_lumo_gap_eV": {"r²SCAN+rVV10": 5.15}}]}, "structures": {"about": "Positions in Å of the reacting groups and the atoms that hold them, with the vacuum along +z. The slab is periodic in its plane, so two bonded atoms may be printed a cell apart. The minima and saddles are r²SCAN+rVV10's.", "the path's start": "Ti73 6.03 7.47 14.29; Ti79 0.87 7.47 14.31; Ti82 3.45 5.97 14.27; Ti83 3.45 8.97 14.29; Ti84 6.04 4.48 14.28; N97 2.59 7.47 15.36; H98 2.73 7.38 16.37; N103 5.17 5.97 15.34; H104 10.37 14.90 16.36; Ti121 2.38 7.36 20.08; C122 0.92 5.86 18.86; C123 0.69 7.18 18.40; C124 0.11 7.92 19.45; C125 0.02 7.07 20.57; C126 0.51 5.79 20.20; H127 1.36 5.06 18.27; H128 0.92 7.54 17.41; H129 -0.16 8.96 19.43; H130 -0.36 7.35 21.54; H131 0.58 4.92 20.84; C132 4.14 7.19 22.31; N133 2.75 7.00 21.95; C134 2.03 6.45 23.07; H135 4.22 7.81 23.22; H136 4.70 7.70 21.52; H137 4.64 6.23 22.53; H138 0.99 6.25 22.82; H139 2.05 7.14 23.93; H140 2.48 5.51 23.41; C141 9.31 14.18 18.96; N142 9.11 15.59 19.18; C143 10.31 16.33 18.85; H144 8.49 13.59 19.37; H145 10.24 13.84 19.46; H146 9.41 13.92 17.89; H147 11.16 15.99 19.46; H148 10.17 17.40 19.03; H149 10.61 16.20 17.80; C150 2.73 9.87 18.70; N151 2.78 9.24 20.00; C152 2.86 10.21 21.06; H153 2.72 9.12 17.90; H154 3.62 10.50 18.53; H155 1.84 10.51 18.58; H156 2.00 10.90 21.05; H157 2.88 9.71 22.03; H158 3.76 10.83 20.96", "saddle 1": "Ti73 6.01 7.43 14.34; Ti79 0.86 7.47 14.29; Ti82 3.47 5.97 14.34; Ti83 3.46 8.97 14.28; Ti84 6.01 4.51 14.38; N97 2.59 7.48 15.35; H98 2.66 7.51 16.36; N103 5.15 5.98 15.39; H104 10.07 15.12 16.70; Ti121 3.66 6.96 19.51; C122 1.77 6.06 18.27; C123 1.46 7.41 18.59; C124 1.39 7.52 20.00; C125 1.63 6.24 20.55; C126 1.87 5.34 19.48; H127 1.92 5.69 17.27; H128 1.34 8.21 17.88; H129 1.20 8.42 20.56; H130 1.66 6.00 21.60; H131 2.09 4.29 19.57; C132 5.78 6.93 21.60; N133 4.60 6.28 21.06; C134 4.32 5.09 21.85; H135 5.62 7.23 22.65; H136 6.04 7.82 21.03; H137 6.65 6.26 21.59; H138 3.49 4.52 21.44; H139 4.09 5.35 22.90; H140 5.20 4.43 21.88; C141 10.18 13.65 18.21; N142 10.10 15.10 17.98; C143 11.45 15.64 18.21; H144 9.23 13.17 17.95; H145 10.42 13.42 19.25; H146 10.95 13.23 17.56; H147 11.81 15.41 19.21; H148 11.45 16.73 18.07; H149 12.13 15.20 17.48; C150 3.90 9.64 18.48; N151 4.09 8.82 19.66; C152 4.06 9.62 20.86; H153 3.80 9.03 17.58; H154 4.75 10.32 18.32; H155 3.00 10.26 18.57; H156 3.13 10.22 20.92; H157 4.11 8.99 21.75; H158 4.90 10.33 20.89", "saddle 2": "Ti73 6.02 7.43 14.35; Ti79 0.85 7.48 14.25; Ti82 3.50 5.99 14.36; Ti83 3.43 8.95 14.33; Ti84 6.02 4.53 14.36; N97 2.59 7.49 15.46; H98 2.08 7.16 16.30; N103 5.19 5.97 15.27; H104 6.58 10.90 17.72; Ti121 2.62 8.07 18.30; C122 1.22 6.16 18.51; C123 0.34 7.27 18.43; C124 0.58 8.08 19.55; C125 1.61 7.49 20.33; C126 1.97 6.28 19.69; H127 1.28 5.36 17.78; H128 -0.38 7.46 17.64; H129 0.08 9.01 19.78; H130 2.02 7.87 21.25; H131 2.74 5.60 20.03; C132 4.95 6.35 18.32; N133 4.40 7.59 18.83; C134 4.90 7.87 20.16; H135 6.03 6.44 18.12; H136 4.50 6.08 17.35; H137 4.82 5.52 19.03; H138 4.51 8.82 20.54; H139 5.99 7.93 20.17; H140 4.62 7.07 20.87; C141 7.64 9.36 18.51; N142 7.09 10.70 18.57; C143 8.11 11.71 18.78; H144 6.87 8.67 18.18; H145 7.99 9.06 19.50; H146 8.49 9.27 17.81; H147 8.61 11.54 19.74; H148 7.65 12.70 18.81; H149 8.89 11.72 18.00; C150 3.70 10.78 18.70; N151 2.51 10.01 18.35; C152 1.35 10.87 18.41; H153 4.60 10.17 18.66; H154 3.62 11.22 19.70; H155 3.82 11.62 17.99; H156 1.51 11.77 17.80; H157 0.47 10.37 18.02; H158 1.14 11.21 19.44", "the path's end": "Ti73 6.01 7.42 14.35; Ti79 0.84 7.49 14.33; Ti82 3.53 5.93 14.26; Ti83 3.44 8.97 14.32; Ti84 6.03 4.52 14.35; N97 2.49 7.57 15.82; H98 2.49 6.55 16.03; N103 5.18 5.97 15.25; H104 6.55 10.95 17.65; Ti121 2.46 7.99 17.83; C122 1.09 6.10 18.29; C123 0.17 7.18 18.17; C124 0.39 8.04 19.26; C125 1.43 7.52 20.05; C126 1.85 6.31 19.46; H127 1.18 5.26 17.62; H128 -0.55 7.33 17.38; H129 -0.15 8.96 19.46; H130 1.84 7.97 20.94; H131 2.64 5.67 19.83; C132 4.90 6.29 18.23; N133 4.22 7.54 18.52; C134 4.54 7.96 19.88; H135 5.99 6.44 18.23; H136 4.64 5.92 17.23; H137 4.67 5.53 18.99; H138 4.00 8.86 20.16; H139 5.61 8.16 19.97; H140 4.29 7.17 20.60; C141 7.51 9.37 18.49; N142 7.01 10.73 18.53; C143 8.06 11.70 18.78; H144 6.73 8.70 18.12; H145 7.79 9.05 19.49; H146 8.39 9.24 17.84; H147 8.51 11.51 19.76; H148 7.63 12.70 18.80; H149 8.87 11.68 18.03; C150 3.68 10.65 18.38; N151 2.44 9.92 18.13; C152 1.33 10.81 18.40; H153 4.55 10.03 18.18; H154 3.74 11.00 19.42; H155 3.73 11.54 17.74; H156 1.49 11.78 17.91; H157 0.40 10.41 18.00; H158 1.20 11.00 19.47"}, "notes_on_the_results": {"doubts": ["Intermediate 2 lies 0.62 eV above intermediate 1. No path up to it was converged, so a higher saddle may lie there.", "A lower electronic state turned up at intermediate 1 and intermediate 2, and was relaxed there. The path itself was followed in a higher one.", "Another proposed path, which might be lower, came to nothing in DFT. The path has a hump, at which no saddle was found.", "In saddle 2 the molecule comes within 2.2 Å of its periodic image, so the values are those of a crowded layer.", "This path's product lies 0.7 eV above the lowest that was found in r²SCAN+rVV10, so the rise to it is this path's alone, and the step's may be far lower.", "The single point of saddle 1, whose energy is the one used, lies 0.06 eV below the run that made its structure, so the two are probably in different electronic states.", "The single point of saddle 2, whose energy is the one used, lies 0.21 eV below the run that made its structure, so the two are probably in different electronic states."]}, "run_times": ["search for the step's paths with the learned potential PET-MAD and D3(BJ) (158 atoms): 16,148 s on 16 vCPUs (Intel Xeon).", "first guesses at the step's saddles with the learned potential PET-MAD and D3(BJ) (158 atoms): 950 s on 16 vCPUs (AMD EPYC).", "searches for saddles and their ends with a learned potential, and not DFT, 3 runs (158 atoms): 37 to 325 s each on one shared H100.", "turning groups about their bonds, with no energies: 3 s on 4 vCPUs (Intel Xeon).", "relaxations with a learned potential, and not DFT, 2 runs (148 to 158 atoms): 20 to 56 s each on one shared H100.", "checks of the proposed structures with the learned potential PET-MAD and D3(BJ), 2 runs (158 atoms): 163 to 388 s each on 8 vCPUs (AMD EPYC).", "r²SCAN+rVV10 relaxation in our DFT code, with the learned potential PET-MAD choosing the steps, 10 runs (120 to 158 atoms): 206 to 555 s each on 16 vCPUs (AMD EPYC, Intel Xeon).", "r²SCAN+rVV10 single point in our DFT code, with a search for lower electronic states, 16 runs (120 to 158 atoms): 678 to 2,892 s each on 16 vCPUs (AMD EPYC, AMD EPYC 9755, Intel Xeon, Intel Xeon 6975P-C, Intel Xeon Platinum 8488C).", "r²SCAN+rVV10 relaxation of a molecule in our DFT code, with the learned potential PET-MAD choosing the steps (38 atoms): 143 s on 16 vCPUs (Intel Xeon).", "r²SCAN+rVV10 single point of a molecule in our DFT code, with a search for lower electronic states (38 atoms): 115 s on 16 vCPUs (Intel Xeon).", "r²SCAN+rVV10 search for saddles and their ends in our DFT code, with the learned potential PET-MAD choosing the steps (158 atoms): 16,330 s on 16 vCPUs (AMD EPYC).", "r²SCAN+rVV10 search for saddles and their ends in our DFT code, with the learned potential PET-MAD choosing the steps (158 atoms): 54,363 s on 32 vCPUs (Intel Xeon).", "r²SCAN+rVV10 relaxation in our DFT code, with the learned potential PET-MAD choosing the steps, 2 runs (158 atoms): 489 to 1,467 s each on 32 vCPUs (AMD EPYC, Intel Xeon).", "r²SCAN+rVV10 single point in our DFT code, with a search for lower electronic states, 2 runs (158 atoms): 587 to 1,667 s each on 32 vCPUs (Intel Xeon).", "search for the lowest product with the learned potential PET-MAD and D3(BJ) (158 atoms): 1,435 s on 16 vCPUs (AMD EPYC).", "r²SCAN+rVV10 relaxation of a molecule in our DFT code, with the learned potential PET-MAD choosing the steps, 2 runs (10 atoms): 24 to 30 s each on 8 vCPUs (AMD EPYC, Intel Xeon).", "r²SCAN+rVV10 single point of a molecule in our DFT code, with a search for lower electronic states, 2 runs (10 atoms): 23 to 27 s each on 8 vCPUs (AMD EPYC, Intel Xeon).", "rev-vdW-DF2 single point in our DFT code, with a search for lower electronic states, 2 runs (120 to 148 atoms): 381 to 537 s each on 16 vCPUs (AMD EPYC, Intel Xeon).", "RPBE single point in our DFT code, with a search for lower electronic states, 2 runs (120 to 148 atoms): 455 to 551 s each on 16 vCPUs (AMD EPYC, Intel Xeon).", "rev-vdW-DF2 single point of a molecule in our DFT code, with a search for lower electronic states (38 atoms): 102 s on 16 vCPUs (Intel Xeon).", "RPBE single point of a molecule in our DFT code, with a search for lower electronic states (38 atoms): 42 s on 16 vCPUs (Intel Xeon).", "rev-vdW-DF2 single point of a molecule in our DFT code, with a search for lower electronic states (10 atoms): 23 s on 8 vCPUs (Intel Xeon).", "RPBE single point of a molecule in our DFT code, with a search for lower electronic states (10 atoms): 14 s on 8 vCPUs (Intel Xeon).", "rev-vdW-DF2 single points on 5 structures in our DFT code, with a search for lower electronic states (158 atoms): 1,046 s on 32 vCPUs (AMD EPYC).", "RPBE single points on 5 structures in our DFT code, with a search for lower electronic states (158 atoms): 891 s on 32 vCPUs (AMD EPYC).", "r²SCAN+rVV10 force constants by finite differences in our DFT code, 7 runs (38 to 158 atoms): 393 to 13,046 s each on 16 vCPUs (AMD EPYC, Intel Xeon).", "r²SCAN+rVV10 force constants by finite differences in our DFT code (10 atoms): 270 s on 8 vCPUs (Intel Xeon).", "rev-vdW-DF2 single point in our DFT code, with a search for lower electronic states (158 atoms): 417 s on 32 vCPUs (AMD EPYC 9755).", "RPBE single point in our DFT code, with a search for lower electronic states (158 atoms): 265 s on 32 vCPUs (AMD EPYC).", "r²SCAN+rVV10 force constants by finite differences in our DFT code (158 atoms): 16,187 s on 32 vCPUs (Intel Xeon Platinum 8259CL)."]}